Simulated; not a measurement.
{"formula": "Tl2CeP2S7", "space_group": "P2_1/c", "property": "effective masses", "method": {"name": "r²SCAN+rVV10 without spin–orbit coupling or phonons, as the bare bands' conductivity masses, averaged over each edge's carriers at 300 K", "program": "The DFT code and BoltzTraP2 26.3.1"}, "notes": ["A carrier's mass is the harmonic mean over directions.", "The distance to the next band is the least at one k-point, among the states within 0.1 eV of the edge.", "A density-of-states mass is that of one band with both spins which would hold as many carriers.", "Spin–orbit coupling on its heavy atoms can change the masses markedly.", "The moments are held in their order, which a real crystal may have lost at 300 K. Another order, even of nearly the same energy, can halve or double a heavy mass.", "Values are capped at 50 mₑ. A heavier mass is only rough, and the interpolation's noise can make it far too light.", "Coordinates of k are in the reciprocal axes of the conventional cell.", "The remaining notes are on the crystal's structure and ground state.", "r²SCAN leaves the 4f electron of trivalent Ce at the Fermi level, which can make an insulator a metal. A partly filled 4f shell has several states in r²SCAN, and a calculation can end in one that is up to 0.1 eV per atom above the lowest.", "r²SCAN+rVV10 can choose the wrong magnetic order, or give one to a crystal that really has none."], "caution": "Some of these results are doubtful; see the notes after them.", "structure": {"cell": {"a": 9.219, "b": 6.714, "c": 20.46, "beta": 107.95}, "sites": [["Tl", "4e", 0.1782, 0.0152, 0.3145], ["Tl", "4e", 0.2465, 0.5153, 0.4907], ["Ce", "4e", 0.3373, 0.0277, 0.6514], ["P", "4e", 0.034, 0.0074, 0.453], ["P", "4e", 0.4312, 0.5121, 0.334], ["S", "4e", 0.0494, 0.2445, 0.6005], ["S", "4e", 0.0734, 0.7484, 0.0997], ["S", "4e", 0.2178, 0.0003, 0.7661], ["S", "4e", 0.2622, 0.0229, 0.4885], ["S", "4e", 0.4111, 0.0577, 0.2175], ["S", "4e", 0.4486, 0.7458, 0.3994], ["S", "4e", 0.4758, 0.2376, 0.8935]], "relaxed_in": "r²SCAN+rVV10", "starting_structure": "a measured one from the Crystallography Open Database"}, "values": {"electron_mass_mₑ": 31, "electron_masses_by_direction_mₑ": {"along b": 13, "at 28° from [101]": "over 50", "at 15° from [10−1]": "over 50"}, "electron_density_of_states_mass_mₑ": 7.0, "effective_density_of_conduction_states_at_300_K_per_cm3": 4.7e+20, "conduction_bottom_at": "zone-boundary point k = (0.5, 0, 0)", "distance_to_the_next_conduction_band_of_its_spin_eV": 0.0, "distance_to_the_conduction_bottom_of_the_other_spin_eV": 0.39, "hole_mass_mₑ": "over 50", "hole_masses_by_direction_mₑ": {"along b": "over 50", "at 20° from [101]": "over 50", "at 23° from [10−1]": "over 50"}, "hole_density_of_states_mass_mₑ": 15, "effective_density_of_valence_states_at_300_K_per_cm3": 1.5e+21, "valence_top_at": "zone-boundary point k = (0.5, 0, 0)", "distance_to_the_next_valence_band_of_its_spin_eV": 0.0, "distance_to_the_valence_top_of_the_other_spin_eV": 1.15}, "ground_state": {"method": "r²SCAN+rVV10", "program": "dft", "energy_above_hull_meV_per_atom": 0, "magnetic_order": "ferromagnetic", "kind_of_order_is_decided_in_this_method": false}, "notes_on_the_results": {"notes": ["Electrons, whose edge lies at the zone-boundary point k = (0.5, 0, 0): 12.9 mₑ along b, 63 at 28° from [101] and 220 at 15° from [10−1], with a harmonic mean of 30.6. Their density-of-states mass, that of one band with both spins which would hold as many carriers as all their valleys do, is 7.03 mₑ. At the edge's own wavevector, the next band of its spin lies 0.03 eV higher. Among the states within 0.1 eV of the edge, that vertical distance falls to zero. The other spin's edge lies about 0.39 eV higher.", "Holes, whose edge lies at the zone-boundary point k = (0.5, 0, 0): 89 mₑ along b, 550 at 20° from [101] and 2100 at 23° from [10−1], with a harmonic mean of 220. Their density-of-states mass, that of one band with both spins which would hold as many carriers as all their valleys do, is 15.2 mₑ. Two bands of one spin meet at the edge, to within 5 meV. The other spin's edge lies about 1.15 eV lower.", "HSE06 puts the conduction bottom at Γ, so the electrons' masses may differ from these.", "HSE06 puts the valence top at Γ, so the holes' masses may differ from these.", "The gap of these bands, 0.93 eV, is well under HSE06's, 3.13, so their edges may be other states than the real ones, or have other shapes.", "The conduction band may be cerium's 4f, which r²SCAN misplaces.", "A check of the slopes at some points suggests that the interpolation makes the holes about 9% too heavy.", "The remaining notes are on the crystal's structure and ground state.", "Learned potentials relaxed some other structures of this formula and put them higher, and DFT didn't calculate them, so one may still be lower.", "The magnetic order is undecided, since the runs disagree on how the lowest states rank.", "Beside the open 4f shell of trivalent Ce, the gap in r²SCAN+rVV10 usually opens at the 4f levels, and one of this size was typically a third of HSE06's in our tests."], "on_the_method": {"known_error": "We have no test on magnets or on bands as narrow as its electrons' and holes', whose masses depend strongly on the functional, and whose real carriers often hop as small polarons."}}, "run_times": {"this_property": ["r²SCAN+rVV10 single point with band energies, with its SCF unconverged, 14 runs (48 atoms, 32 k-points, spin-polarised): from 11 min (bands at 1 k-point) to 26 min (bands at 160 k-points) on 16 vCPUs (AMD EPYC), summing to 4.4 h.", "r²SCAN+rVV10 single point with band energies, 7 runs (48 atoms, 32 k-points, spin-polarised): from 14 min (bands at 18 k-points) to 29 min (bands at 160 k-points) on 32 vCPUs (AMD EPYC), summing to 2.6 h.", "BoltzTraP2, band interpolation and Boltzmann transport (48 atoms, 20 bands, 37 irreducible k-points): 4 s on 4 vCPUs (AMD EPYC).", "Together these used 154 vCPU-hours."]}}